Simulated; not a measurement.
{"formula": "Sc3IrPd2Sn3", "space_group": "P-62m", "property": "electric field gradients and quadrupole couplings", "method": {"name": "r²SCAN", "program": "our DFT code", "known_error": "These runs use's own PAW data, which differ from the ground state's."}, "notes": ["The gradients are for atoms at rest. Vzz is the tensor's principal value of largest size. A coupling is the size of eQVzz/h, for the isotope's tabulated quadrupole moment Q (Stone, IAEA, INDC(NDS)-0833, 2021).", "Spin–orbit coupling is left out, which can move the gradients at and beside Ir and Sn. In our tests it moved some heavy elements' by next to nothing, and Bi's in Bi₂Se₃ by over half."], "caution": "Some of these results are doubtful; see the notes after them.", "structure": {"cell": {"a": 7.48, "c": 3.589}, "sites": [["Sc", "3f", 0.3876, 0, 0], ["Ir", "1a", 0, 0, 0], ["Pd", "2d", "1/3", "2/3", 0.5], ["Sn", "3g", 0.7269, 0, 0.5]], "relaxed_in": "r²SCAN", "starting_structure": "a calculated one from the Open Quantum Materials Database"}, "values": {"sites": {"Sc": {"Vzz_1e21_V_per_m2": 0.87, "asymmetry": 0.65, "isotope": "45Sc", "quadrupole_coupling_size_MHz": 4.63, "highest_NQR_line_MHz": 0.948}, "Ir": {"Vzz_1e21_V_per_m2": 26.5, "asymmetry": 0.0, "Vzz_axis": "along c", "isotope": "191Ir", "quadrupole_coupling_size_MHz": 522, "highest_NQR_line_MHz": 261}, "Pd": {"Vzz_1e21_V_per_m2": 12.8, "asymmetry": 0.0, "isotope": "105Pd", "quadrupole_coupling_size_MHz": 205, "highest_NQR_line_MHz": 61.4}, "Sn": {"Vzz_1e21_V_per_m2": 9.89, "asymmetry": 0.43}}}, "ground_state": {"method": "r²SCAN", "program": "our DFT code", "energy_above_hull_meV_per_atom": 0, "magnetic_order": "none"}, "notes_on_the_results": {"notes": ["By Löwdin's projections in our DFT code, Ir's d orbitals hold 8.19 electrons, and dxy + dx²−y² − (dxz + dyz)/2 − dz² is +0.04, with z along the axis of Vzz. These counts move charge from anions to cations, so they compare only between sites with like neighbours, and to about 0.03 electron. A positive imbalance makes Vzz more positive, but uneven p orbitals, which aren't counted, often outweigh it.", "The gradient at Pd is what is left of large parts that cancel. In our repeats of gradients over 0.3 × 10²¹ V/m² that passed our other checks, our DFT code's and VASP's sizes differed by over a quarter at 3 of 36 sites of Pd.", "The gradient at Ir is less sure than the known error says.", "At Sc, Pd and Sn, a coarser mesh of k-points may change the gradient by up to a quarter, or by 0.04 × 10²¹ V/m² where it is small."]}, "run_times": {"this_property": ["Our DFT code, r²SCAN single point with electric field gradients (9 atoms, 2,783 k-points): 53 s on 4 vCPUs (AMD EPYC).", "Our DFT code, r²SCAN single point with electric field gradients on a coarser k-mesh as a check (9 atoms, 1,458 k-points): 1.8 min on 4 vCPUs (Intel Xeon).", "Our DFT code, r²SCAN single point (9 atoms, 686 k-points): 37 s on 4 vCPUs (AMD EPYC).", "Together these used 13 vCPU-minutes."]}}